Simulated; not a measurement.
{"formula": "Ba2(H2PO3)2(C2O4)", "space_group": "C2/c", "property": "refractive index and optical absorption", "method": {"name": "r²SCAN+rVV10 by independent particles, moved to HSE06's gap, without excitons, local fields, phonons or spin–orbit coupling", "program": "dft", "known_error": "In our tests on 54 crystals with direct gaps over 1.2 eV, it missed the refractive index measured below the gap by 3% on average, while Abbe numbers were about a quarter too high, and absorption near the edge was often only half the measured."}, "notes": ["Local fields, which are strong in a molecule or a molecular ion, would lower the index most along its bonds, and can halve the birefringence, though they hardly changed a carbonate's.", "Coordinates of k are in the reciprocal axes of the conventional cell.", "The remaining notes are on the crystal's structure and ground state.", "The gap in r²SCAN+rVV10 is typically 20 to 30% too narrow, by our tests."], "structure": {"cell": {"a": 12.338, "b": 7.861, "c": 11.084, "beta": 114.8}, "sites": [["Ba", "8f", 0.21, 0.2086, 0.1832], ["H", "8f", 0.0103, 0.4808, 0.8785], ["H", "8f", 0.0658, 0.1764, 0.5099], ["C", "8f", 0.0109, 0.1406, 0.8241], ["P", "8f", 0.111, 0.4158, 0.4387], ["O", "8f", 0.0509, 0.2319, 0.4224], ["O", "8f", 0.0787, 0.107, 0.6519], ["O", "8f", 0.1123, 0.1818, 0.9072], ["O", "8f", 0.1747, 0.4619, 0.5835], ["O", "8f", 0.1811, 0.4237, 0.3556]], "relaxed_in": "r²SCAN+rVV10", "starting_structure": "a measured one from the Crystallography Open Database"}, "values": {"refractive_index_at_long_wavelengths": 1.65, "electronic_permittivity": 2.72, "refractive_index_at_589_nm": 1.66, "refractive_index_at_589_nm_by_polarisation": {"along b": 1.6, "at 9° from c": 1.68, "nearly perpendicular to the bc plane": 1.71}, "birefringence_at_long_wavelengths": 0.099, "birefringence_at_589_nm": 0.106, "abbe_number": 63, "onset_of_direct_absorption_at_1_per_μm_eV": 5.68, "onset_above_band_gap_eV": 0.26, "onset_of_direct_absorption_at_10_per_μm_eV": 6.7, "direct_absorption_at_589_nm_per_μm": 0, "efficiency_of_an_ideal_solar_cell_0.5_μm_thick_by_direct_absorption_percent": 0.0}, "ground_state": {"method": "r²SCAN+rVV10", "program": "dft", "energy_above_hull_meV_per_atom": 148, "magnetic_order": "none"}, "notes_on_the_results": {"notes": ["Every transition is moved up by 1.32 eV, which makes the least direct gap 5.48 eV, as in HSE06. The band gap in HSE06 is 5.42 eV, and without phonons nothing is absorbed between the two.", "The transition across r²SCAN+rVV10's least direct gap, at a point near k = (1, 0.2, 0), is forbidden or nearly so: its Kane energy 2|p|²/m is under 0.01 eV. The first transition at that point whose mean Kane energy is 1 eV or more lies 1.33 eV higher.", "Some polarisation reaches 1 per μm at 5.64 eV, and at 6.44 eV all of them do, a spread of 0.79 eV. The first polarisation lies along b and the last along b, 0° apart. In between, the strongest absorption falls back to 1.2 per μm, at 5.82 eV.", "Up to 12 eV, the mean ε₂, smoothed, has peaks of 1.7 at 6.9 eV and 3.7 at 9.6 eV.", "The onsets share the error of HSE06's gap. In our tests on crystals other than halides to which it gave 4 to 6 eV, HSE06 missed 14 measured band gaps by 0.4 eV on average, nearly always too narrow, and 28 edges of absorption by as much, either way."]}, "run_times": {"this_property": ["HSE06 single point with band energies (40 atoms, 15 k-points, bands at 6 k-points): 50 s on 16 vCPUs (AMD EPYC).", "r²SCAN+rVV10 single point with independent-particle optics, 2 runs (40 atoms, 48 k-points): 34 s (1 k-point for the optics, 85 empty bands) and 5.2 min (130 empty bands) on 16 vCPUs (AMD EPYC).", "Together these used 1.8 vCPU-hours."]}}